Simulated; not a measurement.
{"material": "amorphous Si₁₉Ge₁₆Se₆₅", "family": "infrared chalcogenide glasses", "design": {"base": "Se", "second": "Si", "second_percent": 19, "third": "Ge", "third_percent": 16, "fourth": null, "fourth_percent": 0}, "nominal_atomic_percent": {"Ge": 16.0, "Se": 65.0, "Si": 19.0}, "method": "A learned potential (a NEP) cooled 6 melts of about 100 atoms (starting temperature 1200 K) at 0.7 K/ps, under 0.3 GPa, and another, PET-MAD, annealed them. r²SCAN+rVV10 then relaxed each glass's atoms and volume at 0 K. The melts were cooled under a load, which was chosen to bring six trial glasses near their measured densities. So fast a quench leaves more disorder than a real glass has, and the composition may really crystallise or unmix. VASP then calculated the cells in r²SCAN+rVV10 at one k-point, without spin. A cell counts as relaxed if no force is over 0.15 eV/Å. A learned potential proposes how the ions follow a strain or a field, and directions in which it slides are pinned. That can leave one cell's modulus a fifth too high. The moduli are Voigt's averages, an upper bound. Neighbours are counted within 0.4 Å of the sum of their covalent radii but not across four-membered rings, and their means are over the atoms. The mean bond length averages each kind of bond's median. The formation energy is from the elements' crystals and molecules, whose runs had their own cutoff and k-meshes, with no correction. The electrons' responses are plain r²SCAN's. The spectrum is of independent electrons on a finer mesh, with the empty bands raised by HSE06's shift. Tauc's line is fitted where α is 100,000 to 400,000 per cm. The index is at 1550 nm, from that spectrum alone. The index leaves out the defects' absorption, below the Tauc gap or under 0.25 eV in r²SCAN. A nearly gapless cell's index can be a fifth from the others'.", "check_against_measurements": {"summary": "Against measurements on chalcogenide films and glasses, this method's mean error, and its root-mean-square error in a change, were: density 3% low and 4% (32 cases, and 1 with no value); Young's modulus 14% low and 20% (32 cases); index 7% high and 11% (18 cases); dielectric constant κ 4% high and 24% (8 cases, and 2 with no value); Tauc gap 22% low and 29% (27 cases). Over amorphous materials of all sorts, they were 1% high and 2% for 50 bond lengths, and 1% high and 13% for 53 coordination numbers. Between like materials the Tauc gap did no better than predicting no change. There were too few cases to judge dielectric constant κ. No formation energy or thermal conductivity was compared.", "properties": {"density": {"bar": "met", "least_change_taken_as_resolved": "10%"}, "Young's modulus": {"bar": "missed, with an error in a change of 20%, against a bar of 13% and 44% for predicting no change", "least_change_taken_as_resolved": "22%"}, "refractive index": {"bar": "missed, with an error in a change of 11%, against a bar of 3.5% and 22% for predicting no change", "least_change_taken_as_resolved": "13%"}, "mean bond length": {"bar": "missed, with an error in a change of 2.7% among films, against a bar of 2% and 22% for predicting no change", "least_change_taken_as_resolved": "4%"}, "mean coordination number": {"bar": "missed, with an error in a change of 13% (15% among films), against a bar of 10% and 69% for predicting no change", "least_change_taken_as_resolved": "17%"}}, "failed": {"Tauc gap, between like materials": "an error in a change of 29%, against a bar of 9% and 24% for predicting no change"}}, "remarks": ["Tauc's line is fitted to the cells' mean r²SCAN spectrum of independent electrons, raised by that much, where α is 100,000 to 400,000 cm⁻¹."], "density_g_per_cm3": {"mean": 3.667, "standard_error": 0.04, "cells": 6}, "youngs_modulus_gpa": {"mean": 13.523, "standard_error": 1.007, "cells": 5}, "refractive_index": {"mean": 2.254, "standard_error": 0.014, "cells": 4}, "static_dielectric_constant": {"mean": 7.217, "standard_error": 0.279, "cells": 4}, "tauc_gap_ev": {"mean": 1.911, "standard_error": 0.062, "cells": 4}, "mean_coordination": {"mean": 2.683, "standard_error": 0.006, "cells": 6}, "mean_bond_length_angstrom": {"mean": 2.332, "standard_error": 0.001, "cells": 6}, "formation_energy_ev_per_atom": {"mean": -0.312, "standard_error": 0.003, "cells": 6}, "reuss_lower_bound_on_youngs_modulus_gpa": 10.099, "neighbours": {"Ge": {"Ge": {"number": 0.125, "median_distance_angstrom": 2.519}, "Se": {"number": 3.573, "median_distance_angstrom": 2.385}}, "Se": {"Ge": {"number": 0.879, "median_distance_angstrom": 2.385}, "Si": {"number": 1.164, "median_distance_angstrom": 2.29}}, "Si": {"Se": {"number": 3.982, "median_distance_angstrom": 2.29}}}, "spectrum": {"note": "Near and below the gap it includes the defect states that so fast a quench leaves.", "photon_energy_ev": [0.9, 1.4, 1.9, 2.4, 2.9, 3.4, 3.9, 4.4, 4.9], "epsilon_2": [0.0, 0.398, 0.335, 0.708, 1.558, 2.487, 3.181, 4.317, 5.687]}, "notes_on_the_results": {"remarks": ["Cell 2 gave no elastic constants. They came out unstable, which this method's noise can cause.", "HSE06's highest filled and lowest empty levels at Γ, which may be a defect's, lie 1.66, 1.09, 1.58, 1.94 eV apart in the cells. It puts the six levels on each side of the gap 0.56 eV further apart, on average, than r²SCAN does.", "The cells' own indices are 2.216, 2.248, 2.280, 2.272, and those cells' mean density is 3.623 g/cm³."]}, "run_times": ["melt and quench on a learned NEP in LAMMPS, and an anneal on PET-MAD-S 1.6, 6 runs (100 atoms): 1,213 to 1,280 s each on 4 vCPUs (AMD EPYC).", "r²SCAN+rVV10 relaxation in VASP, 6 runs (100 atoms): 277 to 1,746 s each on 16 vCPUs (AMD EPYC, Intel Xeon).", "r²SCAN response to a field in VASP, 4 runs (100 atoms): 1,897 to 3,543 s each on 16 vCPUs (AMD EPYC).", "r²SCAN+rVV10 force constants in VASP, 4 runs (100 atoms): 544 to 1,170 s each on 16 vCPUs (AMD EPYC).", "r²SCAN+rVV10 elastic constants in VASP, 5 runs (100 atoms): 729 to 1,521 s each on 16 vCPUs (AMD EPYC, Intel Xeon).", "HSE06 levels in VASP, 4 runs (100 atoms): 163 to 357 s each on 16 vCPUs (AMD EPYC).", "r²SCAN optical spectrum in VASP, 4 runs (100 atoms): 421 to 674 s each on 16 vCPUs (AMD EPYC).", "r²SCAN+rVV10 elastic constants in VASP, with no result: 874 s on 16 vCPUs (Intel Xeon)."]}